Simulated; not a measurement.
{"formula": "Pb5Ge3O11", "space_group": "P3", "property": "relaxed structure and ground state", "method": {"name": "vdW-DF2", "program": "VASP 6.6.1", "in_general": "The crystal is relaxed with density functional theory in VASP, a plane-wave PAW code, using vdW-DF2, a nonlocal van der Waals functional, with spin. DFT starts from a learned potential's guess (PET-MAD or PET-OMat) where that lies near the starting structure, and from the starting structure too where the guess goes far. A few collinear magnetic orders are tried wherever a moment survives, and the relaxation keeps the starting symmetry unless such an order lowers it. All this is at 0 K, for perfectly ordered crystals, without zero-point energy, spin–orbit coupling or a Hubbard U. VASP gives the energies, forces and stresses, and our own optimiser moves the atoms and the cell, with the stress corrected for the finite cutoff.", "caveats": ["Spin–orbit coupling, which is left out, may narrow this gap. In our tests on 186 insulators with lead, pooled over methods from PBE and r²SCAN to hybrids and G₀W₀, it took 0.3 eV off the gap in the median, and up to 1.4."]}, "structure": {"cell": {"a": 10.597, "c": 11.094}, "sites": [["Pb", "1a", 0, 0, 0], ["Pb", "1a", 0, 0, 0.3259], ["Pb", "1a", 0, 0, 0.649], ["Pb", "1b", "1/3", "2/3", 0.3283], ["Pb", "1b", "1/3", "2/3", 0.6655], ["Pb", "1b", "1/3", "2/3", 0.9899], ["Pb", "3d", 0.3926, 0.0613, 0.5117], ["Pb", "3d", 0.4044, 0.0745, 0.143], ["Pb", "3d", 0.4065, 0.3352, 0.8457], ["Ge", "3d", 0.0544, 0.7123, 0.172], ["Ge", "3d", 0.0492, 0.3246, 0.8313], ["Ge", "3d", 0.0577, 0.7048, 0.4748], ["O", "3d", 0.0222, 0.6174, 0.3212], ["O", "3d", 0.083, 0.8411, 0.8653], ["O", "3d", 0.1509, 0.5216, 0.8284], ["O", "3d", 0.1799, 0.4308, 0.1576], ["O", "3d", 0.1764, 0.161, 0.4865], ["O", "3d", 0.1907, 0.1475, 0.1647], ["O", "3d", 0.1982, 0.4551, 0.4828], ["O", "3d", 0.2892, 0.0489, 0.6944], ["O", "3d", 0.3593, 0.0965, 0.9424], ["O", "3d", 0.4333, 0.4166, 0.0627], ["O", "3d", 0.4396, 0.4211, 0.5835]], "relaxed_in": "vdW-DF2", "starting_structure": "a measured one from the Crystallography Open Database", "before_relaxation": {"space_group": "P3", "cell": {"a": 10.229, "c": 10.663}, "sites": [["Pb", "1a", 0, 0, 0], ["Pb", "1a", 0, 0, 0.3237], ["Pb", "1a", 0, 0, 0.6526], ["Pb", "1b", "1/3", "2/3", 0.3255], ["Pb", "1b", "1/3", "2/3", 0.6631], ["Pb", "1b", "1/3", "2/3", 0.9866], ["Pb", "3d", 0.3967, 0.0619, 0.5056], ["Pb", "3d", 0.4098, 0.0801, 0.1395], ["Pb", "3d", 0.4155, 0.3394, 0.8396], ["Ge", "3d", 0.0526, 0.715, 0.1665], ["Ge", "3d", 0.0536, 0.3258, 0.8255], ["Ge", "3d", 0.0627, 0.7098, 0.4707], ["O", "3d", 0.0218, 0.6218, 0.3171], ["O", "3d", 0.0808, 0.8297, 0.8602], ["O", "3d", 0.1507, 0.5223, 0.8276], ["O", "3d", 0.1659, 0.4175, 0.1643], ["O", "3d", 0.1685, 0.1623, 0.491], ["O", "3d", 0.1873, 0.1429, 0.1617], ["O", "3d", 0.1933, 0.4562, 0.4816], ["O", "3d", 0.2938, 0.0454, 0.6898], ["O", "3d", 0.3482, 0.0913, 0.9431], ["O", "3d", 0.425, 0.4213, 0.0585], ["O", "3d", 0.4408, 0.4292, 0.5841]]}}, "values": {"volume_Å3_per_atom": 18.93, "density_g_per_cm3": 6.6, "formation_energy_eV_per_atom": -1.597, "band_gap_eV": 2.32, "least_direct_gap_eV": 2.4, "magnetic_order": "none"}, "measured": ["Measured at 298 K: a = 10.229 Å and c = 10.663 Å (Baikie et al., Acta Crystallographica B, 2010; COD 2104666). The relaxed volume is 11.7% larger. In the measured cell, the relaxed fractional coordinates put every atom within 0.17 Å of its measured place."], "notes_on_the_results": {"notes": ["Relaxed Pb₅Ge₃O₁₁: space group P3, 57 atoms in the primitive cell, 18.93 Å³ per atom, 6.60 g/cm³", "Neighbours: Pb1 has 6 O (3 at 2.59 and 3 at 2.71 Å). Pb2 has 6 O (3 at 2.53 and 3 at 2.56 Å) [PbO₆ trigonal prism]. Pb3 and Pb6 have 6 O (3 at 2.52 to 2.54 and 3 at 2.88 to 2.89 Å) [more O from 3.29 Å]. Pb4 has 9 O (3 at 2.61, 3 at 2.90 and 3 at 3.07 Å). Pb5 has 6 O (3 at 2.53 and 3 at 2.82 Å). Pb7 has 4 O (3 at 2.28 to 2.40 and 1 at 2.98 Å) [PbO₃ trigonal pyramid; 1 more O at 3.43 Å]. Pb8 has 4 O (3 at 2.31 to 2.43 and 1 at 2.74 Å) [PbO₄, all to one side, with angles of 79 to 164°]. Pb9 has 5 O at 2.31 to 3.02 Å [1 more O at 3.13 Å]. Ge1, Ge2 and Ge3 have 4 O at 1.78 to 1.88 Å [GeO₄ tetrahedron, angles 102 to 117°]. O1 has 2 Ge at 1.88 Å (127° apart) and 1 Pb at 3.07 Å. O2, O8 and O11 have 1 Ge at 1.79 to 1.81 Å and 2 Pb (1 at 2.28 to 2.37 and 1 at 2.71 to 3.02 Å). O3, O6 and O7 have 1 Ge at 1.79 to 1.83 Å and 3 Pb at 2.40 to 2.82 Å. O4 has 1 Ge at 1.81 Å and 3 Pb (1 at 2.36, 1 at 2.88 and 1 at 2.90 Å). O5 has 1 Ge at 1.78 Å and 3 Pb (1 at 2.53, 1 at 2.54 and 1 at 2.98 Å). O9 and O10 have 1 Ge at 1.80 to 1.82 Å and 2 Pb at 2.31 to 2.56 Å. The shortest Ge–Ge distance is 3.36 Å, Pb–Ge 3.53 Å and Pb–Pb 3.59 Å.", "Formation energy: −1.597 eV per atom, from fcc Pb (space group Fm-3m), Ge (space group Fd-3m) and O₂ molecules.", "Magnetism: no moments survive from a start with parallel spins.", "Band gap (vdW-DF2): 2.32 eV, indirect, from A to L. The least direct gap is 2.40 eV, at L. Spin–orbit coupling, which is left out, may narrow this gap. In our tests on 186 insulators with lead, pooled over methods from PBE and r²SCAN to hybrids and G₀W₀, it took 0.3 eV off the gap in the median, and up to 1.4."]}, "run_times": {"this_calculation": ["The learned potential PET-MAD, first guess at the structure, which DFT may not use (57 atoms): 19 s on 4 vCPUs (Intel Xeon).", "VASP, vdW-DF2 single point (57 atoms, 9 k-points, spin-polarised, light settings): 11 min on 32 vCPUs (Intel Xeon).", "The learned potential PET-OMat, finite-difference Hessian to precondition DFT's relaxation, 2 runs (57 atoms): 19 to 24 s each on 4 vCPUs.", "VASP, vdW-DF2 relaxation, 2 runs (57 atoms): 50 min (9 k-points, 10 steps) and 61 min (3×3×3 k-mesh, 4 steps) on 32 vCPUs.", "VASP, vdW-DF2 single point with band energies (57 atoms, 12 k-points, bands at 30 k-points): 37 min on 32 vCPUs (AMD EPYC).", "Together these used 85 vCPU-hours."]}}